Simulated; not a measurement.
{"material": "FeCo₂Ga on c-BN(001)", "family": "contacts to nitride semiconductors", "design": {"semiconductor": "c-BN", "face": "(001)", "contact": "FeCo2Ga"}, "method": "Our DFT code. The contact is strained by up to 7% to fit the semiconductor's face, in up to eight orientations. For each, the learned potential PET-MAD searches where the two crystals end and how their outer atoms lie. Cells are ranked by its interface energy plus its energy for straining 1 nm of the contact. The lowest four, of those within 0.4 J/m² of the lowest, are relaxed in r²SCAN with PAW at 480 eV. Each alternates semiconductor and contact, with no vacuum and two interfaces, which are searched separately. Unless the face is polar, its barrier is the mean of the two. The electrostatic potential in the semiconductor's middle places the bulk's HSE06 band edges against r²SCAN's Fermi level, and the result is the mean over the cells. A cell's k-mesh is shifted to leave out the zone's centre and its other high-symmetry points, so that r²SCAN's narrow gap holds the Fermi level back less. VASP supplied the edges' small steps from the k-mesh to the true extrema, and the valence edge's rise by spin–orbit coupling.", "check_against_measurements": {"summary": "This method failed its comparison with measurements on such contacts. Against published electron barriers of 13 contacts on GaN and AlN, it was 1.16 eV off (root mean square), though studies of n-type and p-type layers differ by more than that among themselves. Within one study, the difference between two contacts was 1.00 eV off, which is worse than the 0.42 eV of predicting none. AlGaN₂, BN, most compounds and interface energies are unchecked. That comparison came before the search was made to favour stoichiometric faces, and a rerun of most of its cases was still worse than predicting none. The calculated gaps of GaN and AlN are 3.15 and 5.61 eV, against a measured 3.43 (Liu et al., MRS Proceedings) and 6.02 (Physical Review B 82, 075208, 2010). So these values are this method's, and aren't known to be a real contact's.", "properties": {}}, "no_result": "1 of its 1 cells gave no result, as their electrons didn't reach self-consistency, their distances or energies were impossible, or their runs were lost.", "run_times": ["structure search with the learned potential PET-MAD (134 atoms): 641 s on 16 vCPUs (AMD EPYC).", "r²SCAN relaxation in our DFT code (134 atoms): 4,735 s on 16 vCPUs (Intel Xeon).", "a step, with no result: 14,307 s on 16 vCPUs (Intel Xeon)."]}